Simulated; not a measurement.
{"formula": "CsPbBr3", "space_group": "P4/mbm", "property": "phonon spectrum", "method": {"name": "harmonic phonons by finite displacements in r²SCAN+rVV10", "program": "Our DFT code for the forces and phonopy 4.13 for the interpolation, with our own scripts for the force constants and sums", "known_error": "In our tests of r²SCAN, 11 of 136 crystals with a measured structure had an imaginary mode, and in 7 crystals whose lowest mode was at 20i to 73i cm⁻¹, VASP's lay within 9 cm⁻¹ of it."}, "notes": ["The force constants are from frozen waves at 7 distinct wavevectors, on a superlattice that is at least 20 Å across.", "The LO–TO splitting is from Born charges and ε∞ found by perturbation theory in our DFT code with r²SCAN.", "The zone's boundary is listed only where a wave doubles the cell.", "The dispersion's lines are in the reciprocal axes of the conventional cell, and run from Γ up to the wave that doubles the primitive cell. A point with * is interpolated, which is least sure for the lowest branches, and can make a real mode imaginary. At ζ = 0 the longitudinal modes have their shift for that direction.", "A negative frequency is an imaginary one.", "The vibrations are calculated without spin–orbit coupling, which can shift them with such heavy atoms.", "The remaining notes are on the crystal's structure and ground state.", "Without spin–orbit coupling, the gap in r²SCAN+rVV10 of a halide of Tl or Pb is typically about 10% too narrow.", "With spin–orbit coupling a gap in r²SCAN+rVV10 is usually too narrow, so it needn't be nearer the real one than the gap without."], "caution": "Some of these results are doubtful; see the notes after them.", "values": {"has_imaginary_modes": true, "most_imaginary_frequency_cm-1": -15, "most_imaginary_at": "Z", "highest_frequency_cm-1": 163, "optical_frequencies_at_gamma_cm-1": [6, 6, 14, 30, 30, 32, 38, 38, 40, 41, 41, 57, 59, 59, 60, 60, 72, 75, 78, 80, 81, 88, 88, 96, 96, 137, 158], "frequencies_at_zone_boundary_cm-1": {"Z": [-15, -15, 18, 18, 26, 26, 39, 39, 39, 45, 45, 45, 45, 52, 59, 59, 70, 70, 74, 78, 86, 88, 88, 93, 96, 96, 133, 137, 150, 161], "A": [7, 7, 25, 25, 29, 29, 30, 30, 31, 31, 40, 40, 57, 57, 65, 65, 70, 70, 71, 71, 88, 88, 88, 88, 101, 101, 134, 134, 157, 157], "R": [13, 13, 16, 16, 24, 24, 32, 32, 44, 44, 45, 45, 65, 65, 68, 68, 68, 68, 74, 74, 80, 80, 89, 89, 122, 122, 128, 128, 158, 158], "X": [15, 15, 18, 18, 21, 21, 33, 33, 34, 34, 37, 37, 52, 52, 58, 58, 60, 60, 73, 73, 74, 74, 81, 81, 85, 85, 123, 123, 158, 158], "M": [20, 20, 21, 21, 26, 26, 28, 28, 38, 38, 40, 40, 42, 42, 52, 52, 56, 56, 66, 66, 74, 74, 81, 81, 88, 88, 105, 105, 154, 154]}, "dispersion_cm-1": {"(ζ, 0, 0)": {"ζ = 0": [0, 0, 0, 6, 11, 14, 30, 30, 32, 38, 38, 40, 41, 43, 57, 59, 59, 60, 63, 72, 75, 78, 80, 81, 88, 94, 96, 137, 156, 158], "ζ = 1/4*": [9, 12, 13, 14, 18, 23, 27, 32, 32, 37, 38, 38, 45, 48, 58, 58, 58, 59, 68, 72, 75, 75, 80, 81, 89, 91, 101, 135, 156, 159], "ζ = 1/2": [15, 15, 18, 18, 21, 21, 33, 33, 34, 34, 37, 37, 52, 52, 58, 58, 60, 60, 73, 73, 74, 74, 81, 81, 85, 85, 123, 123, 158, 158]}, "(ζ, ζ, 0)": {"ζ = 0": [0, 0, 0, 6, 11, 14, 30, 30, 32, 38, 38, 40, 41, 43, 57, 59, 59, 60, 63, 72, 75, 78, 80, 81, 88, 94, 96, 137, 156, 158], "ζ = 1/4*": [10, 14, 14, 17, 21, 28, 29, 31, 33, 36, 37, 40, 42, 48, 57, 57, 60, 60, 67, 73, 73, 75, 80, 81, 85, 89, 101, 128, 155, 163], "ζ = 1/2": [20, 20, 21, 21, 26, 26, 28, 28, 38, 38, 40, 40, 42, 42, 52, 52, 56, 56, 66, 66, 74, 74, 81, 81, 88, 88, 105, 105, 154, 154]}, "(0, 0, ζ)": {"ζ = 0": [0, 0, 0, 6, 6, 14, 30, 30, 32, 38, 38, 41, 41, 41, 57, 59, 59, 60, 60, 74, 75, 78, 80, 88, 88, 96, 96, 137, 153, 158], "ζ = 1/4*": [8, 8, 16, 16, 26, 26, 33, 33, 34, 34, 41, 41, 54, 55, 55, 62, 66, 66, 68, 70, 78, 79, 89, 89, 96, 96, 121, 137, 160, 161], "ζ = 1/2": [-15, -15, 18, 18, 26, 26, 39, 39, 39, 45, 45, 45, 45, 52, 59, 59, 70, 70, 74, 78, 86, 88, 88, 93, 96, 96, 133, 137, 150, 161]}}, "density_of_states": {"bin_width_cm-1": 10, "percent_of_modes": [2, 10, 8, 11, 10, 8, 12, 10, 6, 6, 3, 2, 2, 3, 0, 5, 1], "percent_imaginary": 0.5}, "mean_frequency_cm-1": null, "zero_point_energy_meV_per_atom": null, "vibrational_entropy_J_per_K_mol_atoms": null, "isochoric_heat_capacity_J_per_K_mol_atoms": null}, "structure": {"cell": {"a": 8.115, "c": 5.999}, "sites": [["Cs", "2c", 0, 0.5, 0.5], ["Pb", "2a", 0, 0, 0], ["Br", "2b", 0, 0, 0.5], ["Br", "4g", 0.1837, 0.6837, 0]], "relaxed_in": "r²SCAN+rVV10", "starting_structure": "a calculated one from the Materials Cloud three-dimensional crystals database, as copied in the data set Massive Atomic Diversity"}, "ground_state": {"method": "r²SCAN+rVV10", "program": "our DFT code", "energy_above_hull_meV_per_atom": 19, "magnetic_order": "none"}, "notes_on_the_results": {"notes": ["There are imaginary modes at 1 of the 7 wavevectors that were calculated. The lowest calculated mode is 15i cm⁻¹ at Z. It has 56% of its kinetic energy on Br and 44% on Cs. So the crystal would probably distort at 0 K, unless zero-point motion prevents it. Heat can make such a structure stable, which harmonic phonons can't show.", "The optical frequencies at Γ are without the shift of the longitudinal modes, which takes none above the highest.", "The sums over the modes don't count as values, since they need every mode to be real. With every imaginary mode, which is 0.5% of all, taken as a real one of the same size, the sums over the zone give a mean frequency of 64 cm⁻¹, a zero-point energy of 12.0 meV per atom, and at 298 K an entropy of 59.8 and a heat capacity of 24.7 J/(K·mol of atoms). The lowest gap in the spectrum runs from 137 to 150 cm⁻¹.", "The remaining notes are on the crystal's structure and ground state.", "The crystal lies 19 meV per atom above another structure of this formula, one from the Materials Project in space group Pnma."]}, "run_times": {"this_property": ["Our DFT code, r²SCAN+rVV10 single point (10 atoms, 64 k-points): 10 s on 4 vCPUs (AMD EPYC).", "Our DFT code, r²SCAN+rVV10 single point, 35 runs: from 7 s (10 atoms, 64 k-points) to 36 s (40 atoms, 16 k-points) on 16 vCPUs, summing to 10 min.", "Our DFT code, r²SCAN DFPT permittivity and Born charges with their ground state (10 atoms, 48 k-points, 175-point k-mesh for the density and further k-points of its own for the field's response): 33 s on 16 vCPUs (AMD EPYC).", "phonopy, phonon spectrum and thermal properties from given force constants (10 atoms): 2 s on 4 vCPUs (AMD EPYC).", "phonopy, phonon density of states from given force constants (10 atoms): 2 s on 4 vCPUs (AMD EPYC).", "phonopy, phonon dispersion from given force constants (10 atoms): 2 s on 4 vCPUs (AMD EPYC).", "Together these used 2.9 vCPU-hours."]}}